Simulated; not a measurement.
{"formula": "Ba2AgZn3Sb4", "space_group": "P-4m2", "property": "relaxed structure and formation energy", "method": {"name": "r²SCAN+rVV10", "program": "dft"}, "notes": ["A learned potential took the relaxation's first steps, and DFT finished it. No distortion of lower symmetry was looked for, except any that an order of spins or orbitals brings, so the crystal may be unstable against one.", "The values with spin–orbit coupling rest on a further run, with no atom moved. All the others leave it out.", "The hull is built from a list of measured and predicted phases of these elements, in the same method. Most of those were relaxed by a learned potential and then loosely by DFT, which in a few left the potential's cell as it was.", "In our tests the cohesive energies of 22 transition metals missed by 0.4 eV per atom on average, and a compound carries its elements' errors in proportion.", "The states at the Fermi level are averaged over about 0.1 eV.", "A label such as Zn1 counts that element's sites, in the structure's order.", "The formation energy is relative to bcc Ba, fcc Ag, hcp Zn and rhombohedral Sb.", "Our list of phases has no other structure of this formula, so none was compared."], "values": {"formation_energy_eV_per_atom": -0.584, "energy_above_hull_meV_per_atom": 62, "cohesive_energy_eV_per_atom": 2.97, "band_gap_eV": 0.0, "states_at_fermi_level_per_eV_per_atom": 0.25, "unenhanced_sommerfeld_coefficient_mJ_per_K2_per_mol_of_atoms": 0.59, "density_g_per_cm3": 6.75, "volume_Å3_per_atom": 26.21, "magnetic_order": "none", "formation_energy_with_spin_orbit_eV_per_atom": -0.584, "band_gap_with_spin_orbit_eV": 0.0, "states_at_fermi_level_with_spin_orbit_per_eV_per_atom": 0.24, "dimensions_of_bonding": 3, "is_polar": false, "nearest_neighbours_Å": {"Zn–Sb": 2.65, "Ag–Sb": 2.85, "Ba–Ag": 3.58}, "neighbours": {"Ba": "2 Ag at 3.58 Å, 7 Zn (2 at 3.58 and 5 at 3.84 Å) and 9 Sb (4 at 3.65, 4 at 3.75 and 1 at 3.90 Å)", "Ag": "4 Sb at 2.85 Å, 4 Zn at 3.55 Å and 4 Ba at 3.58 Å", "Zn1": "4 Sb at 2.85 Å, 4 Ag at 3.55 Å and 4 Ba at 3.58 Å", "Zn2": "5 Sb (1 at 2.65 and 4 at 2.78 Å) and 5 Ba at 3.84 Å", "Sb1 and Sb2": "4 Zn at 2.78 Å, 4 Sb at 3.55 Å and 4 Ba at 3.65 Å", "Sb3": "3 Zn (1 at 2.65 and 2 at 2.85 Å), 2 Ag at 2.85 Å and 5 Ba (4 at 3.75 and 1 at 3.90 Å)"}, "lowest_mixture_of_other_formulas": [{"formula": "BaZn2Sb2", "space_group": "Pnma", "share_of_atoms": 0.75, "formation_energy_eV_per_atom": -0.667, "structure_is_from": "the Materials Project"}, {"formula": "BaAg2Sb2", "space_group": "C2/m", "share_of_atoms": 0.25, "formation_energy_eV_per_atom": -0.583, "structure_is_from": "our own calculations"}], "energy_above_that_mixture_meV_per_atom": 62}, "structure": {"cell": {"a": 5.023, "c": 10.391}, "sites": [["Ba", "2g", 0, 0.5, 0.2452], ["Ag", "1a", 0, 0, 0], ["Zn", "1b", 0.5, 0.5, 0], ["Zn", "2g", 0, 0.5, 0.6146], ["Sb", "1c", 0.5, 0.5, 0.5], ["Sb", "1d", 0, 0, 0.5], ["Sb", "2g", 0, 0.5, 0.8696]], "relaxed_in": "r²SCAN+rVV10", "before_relaxation": {"source": "a calculated one from the Alexandria database", "space_group": "P-4m2", "cell": {"a": 5.077, "c": 10.627}, "sites": [["Ba", "2g", 0, 0.5, 0.2451], ["Ag", "1a", 0, 0, 0], ["Zn", "1b", 0.5, 0.5, 0], ["Zn", "2g", 0, 0.5, 0.6166], ["Sb", "1c", 0.5, 0.5, 0.5], ["Sb", "1d", 0, 0, 0.5], ["Sb", "2g", 0, 0.5, 0.8698]]}}, "notes_on_the_results": {"notes": ["No lower state came from starting with parallel spins."], "on_the_method": {"known_error": "On compounds with a large volume per atom in our tests, it missed measured formation enthalpies by 0.06 eV per atom and volumes by 1.7% on average. Its competing phases and elements may have used any of our builds. Put on one zero, their energies agreed within 0.13 meV per atom in nine of ten, but about one magnetic run in fifty ended in another state."}}, "run_times": {"relaxation_and_ground_state": ["The learned potential PET-MAD, first guess at the structure, which DFT may not use (10 atoms): 8 s on 4 vCPUs (Intel Xeon).", "r²SCAN+rVV10 single point, 5 runs (10 atoms): from 10 s (128 k-points, light settings) to 31 s (75 k-points, spin-polarised) on 4 vCPUs (AMD EPYC), summing to 1.8 min.", "r²SCAN+rVV10 relaxation (10 atoms, 144 k-points, 5 steps): 10 s on 16 vCPUs (AMD EPYC).", "r²SCAN+rVV10 single point with band energies (10 atoms, 192 k-points, bands at 101 k-points): 21 s on 16 vCPUs (AMD EPYC).", "r²SCAN+rVV10 single point with density of states (10 atoms, 64 k-points, 512-point k-mesh for the density of states): 30 s on 4 vCPUs (AMD EPYC).", "r²SCAN+rVV10+SOC single point with density of states (10 atoms, 64 k-points, 512-point k-mesh for the density of states): 33 s on 16 vCPUs (AMD EPYC).", "Together these used 27 vCPU-minutes."]}}